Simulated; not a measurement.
{"formula": "Pb2WO5", "space_group": "C2/m", "property": "lattice thermal conductivity", "of": {"temperature_K": 600}, "method": {"name": "the phonons' Boltzmann equation with three-phonon, four-phonon and isotope scattering, and wave-like tunnelling between branches, on forces from r²SCAN", "program": "The DFT code, phono3py 4.13 and FourPhonon 1.3, with our own scripts for the force constants", "known_error": "In our tests near 300 K, some in PBEsol, crystals that were too anharmonic for this method or had imaginary modes came out at 0.3 to 4 times the measured value."}, "notes": ["The crystal is taken as perfectly ordered, and any mixing of its elements on one kind of site, as in a solid solution, would usually lower the conductivity, and greatly if their masses differ widely.", "An element's sites are numbered in the order in which the structure lists them.", "Wavevectors q are in the reciprocal axes of the conventional cell.", "The vibrations are calculated without spin–orbit coupling, which can shift them with such heavy atoms.", "The remaining notes are on the crystal's structure and ground state.", "In a wide-gap oxide of Ti, V, Nb, Ta, Mo or W, the gap in r²SCAN is typically 0 to 15% below the measured edge of absorption, by our tests.", "With spin–orbit coupling a gap in r²SCAN is usually too narrow, so it needn't be nearer the real one than the gap without."], "caution": "Some of these results are doubtful; see the notes after them.", "values": {"conductivity_W_per_m_K": null}, "structure": {"cell": {"a": 14.28, "b": 5.835, "c": 7.381, "beta": 113.32}, "sites": [["Pb", "4i", 0.0111, 0, 0.253], ["Pb", "4i", 0.3649, 0, 0.8864], ["W", "4i", 0.3315, 0, 0.3396], ["O", "4g", 0, 0.2471, 0], ["O", "4i", 0.2008, 0, 0.304], ["O", "4i", 0.411, 0, 0.599], ["O", "8j", 0.1446, 0.2568, 0.7801]], "relaxed_in": "r²SCAN", "starting_structure": "a calculated one from the Materials Project"}, "ground_state": {"method": "r²SCAN", "program": "dft", "energy_above_hull_meV_per_atom": 5, "magnetic_order": "none"}, "notes_on_the_results": {"notes": ["The conductivity isn't settled, since at 600 K the calculated widths of its phonons are on average 43.2% of their frequencies, counting none as over 100%, and we trust this perturbation theory only up to 8%. Without four-phonon scattering, whose calculated rates are unsure once they are so high, the mean width would be 10.8%. The fitted force constants give no imaginary phonon.", "The solution itself came to 0.64 W/(m K), as a mean over directions. That and the figures below may be far off, and count as no values. In our tests, crystals that were too anharmonic mostly came out at 0.4 to 0.9 times their measured conductivities, but CuI at 4 times. The force constants were fitted to the forces in 86 randomly displaced supercells, with Born charges found by perturbation theory with r²SCAN.", "By direction, the solution came to 0.60 W/(m K) along a, 0.70 along b and 0.66 along c, and its principal values are 0.53, 0.67 and 0.70. The lowest lies 21° from the normal to b and c.", "The heat capacity is 2.19 MJ/(m³ K). In displacements as large as classical thermal motion's, the cubic forces are 21% of the harmonic ones. The strongest bonds set that figure, which says little of a loosely held atom. Over all the modes, most of which carry little heat, the phonons' widths are on average 43.2% of their frequencies, and would be 10.8% without four-phonon scattering. Four-phonon collisions make 52% of the scattering of those that carry the heat.", "Half of the heat is carried by phonons below 95 cm⁻¹, and nine tenths below 433, in a spectrum that reaches 944 and whose widest gap runs from 471 to 782. Half is carried by free paths of over 0.31 nm, in modes that hold 3.9% of the heat capacity. Half is carried by phonons that are faster than 1.7 km/s, and half by those that live longer than 0.17 ps. These medians follow whichever modes still carry the heat, so more scattering can raise them.", "By frequency, in steps of 50 cm⁻¹ from zero, the shares of the heat are 41, 10, 4, 1, 0, 4, 11, 11, 13 and 1%, with 4% above 500. By branch, counted from the lowest at each wavevector, the first 6 carry 11, 14, 12, 2, 2 and 1%, and the other 42 together 58%.", "These are the 8 modes with the largest shares of the heat on this mesh of 378 wavevectors, each with its number of equivalent wavevectors, its frequency, speed and lifetime, and their joint share: branch 3 at q = (1/3, 0, −1/7), ×2, 24 cm⁻¹, 2.7 km/s, 2.1 ps, 2.7%; branch 3 at q = (0, 0, 1/7), ×2, 20 cm⁻¹, 2.9 km/s, 2.1 ps, 2.7%; branch 2 at q = (0, 0, 1/7), ×2, 10 cm⁻¹, 1.7 km/s, 5.7 ps, 2.4%; branch 3 at q = (0, 1/9, 0), ×2, 19 cm⁻¹, 2.9 km/s, 1.7 ps, 1.9%; branch 1 at q = (1/3, 1/9, 0), ×4, 11 cm⁻¹, 1.1 km/s, 3.4 ps, 1.1%; branch 3 at q = (1/3, 1/9, −1/7), ×4, 26 cm⁻¹, 2.1 km/s, 0.82 ps, 1.0%; branch 2 at q = (2/3, 1/9, −1/7), ×4, 26 cm⁻¹, 2.3 km/s, 0.75 ps, 0.9%; branch 2 at q = (1/3, 1/9, −1/7), ×4, 20 cm⁻¹, 2.0 km/s, 0.71 ps, 0.8%. The modes nearest Γ also stand for the longer waves that the mesh misses, so their shares, and those of the lowest frequencies, depend on the mesh. The four-phonon rates are sampled at random, so the lifetime and share of a mode that is scattered mostly that way can be far off.", "It would be 35% higher without four-phonon scattering, the same with one isotope of each element, and the same by relaxation times. Tunnelling between modes gives 86% of it, or 0.55 W/(m K), which is left out of the shares of the heat above. In grains of 100 nm, whose walls scatter every phonon, it is 0.64 W/(m K), or 100% as much. That includes 0.55 W/(m K) of tunnelling, which was calculated again with the walls' scattering added to the modes' widths. Of the heat in those grains, tunnelling aside, half is carried below 100 cm⁻¹ and nine tenths below 433, and the lowest three branches carry 36%. With tunnelling, the conductivity within such a grain is 0.60 W/(m K) along a, 0.70 along b and 0.65 along c. Tunnelling isn't calculated again for the mean values without four-phonon scattering and with one isotope of each element, but is held at 0.55 W/(m K).", "By the fitted force constants, the lowest optical mode at Γ is 34 cm⁻¹, with 50% of its kinetic energy on Pb (40% on Pb2 and 11% on Pb1) and 43% on O (38% on O4); and the lowest mode of the waves that double the cell, at q = (1/2, 1/2, 0), is 17 cm⁻¹, moving the atoms mostly along c, with 59% of its kinetic energy on Pb (42% on Pb2 and 16% on Pb1), 29% on W and 12% on O. Under 40 cm⁻¹ the fit can be off by tens of cm⁻¹, and can hide a weak instability. A mode can be low because its atoms are heavy, so these shares needn't show which atom is held most loosely.", "At 600 K its phonons are strongly damped. Heat then also shifts their frequencies, which is left out, and can change the value by a third or more. The widths and the four-phonon share may be too high, and the conductivity too low, since the crystal has stiff bonds, with phonons up to 944 cm⁻¹, and where such bonds swing, as in a molecular ion, this method can overstate four-phonon scattering.", "A separate calculation of its harmonic spectrum, by frozen waves, found no imaginary mode at its own wavevectors."]}, "run_times": {"this_property": ["Drawing of randomly displaced supercells: 2 s on 4 vCPUs (Intel Xeon).", "r²SCAN single point, 75 runs: from 12 s (64 atoms, 2 k-points) to 2.4 min (80 atoms, 6 k-points) on 4 vCPUs, summing to 46 min.", "r²SCAN single point, 15 runs: from 7 s (64 atoms, 4 k-points) to 20 s (80 atoms, 6 k-points) on 16 vCPUs, summing to 3.2 min.", "r²SCAN DFPT permittivity and Born charges with their ground state (16 atoms, 36 k-points, further k-points of its own for the field's response): 2.0 min on 4 vCPUs (Intel Xeon Platinum 8259CL).", "phono3py and FourPhonon, phonon Boltzmann transport with three-phonon scattering and randomly sampled four-phonon processes, after a fit of force constants to given forces (16 atoms, 378 three-phonon q-points): 3.6 min on 16 vCPUs (AMD EPYC).", "Together these used 5.0 vCPU-hours."]}}